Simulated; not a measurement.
{"formula": "TiCoPt2", "space_group": "I4/mmm", "property": "Bader charges", "method": {"name": "r²SCAN, with Bader's analysis of the density", "program": "our DFT code", "known_error": "In our tests on over 100 crystals, our DFT code's and VASP's mean charges of an element differed by 0.01 e in the median, and by about 0.3 e at most, in perchlorates, where our DFT code's match a calculation with all the electrons."}, "notes": ["A Bader charge is not an oxidation state: in a salt it's usually smaller, and in an alloy it also counts how the atoms share the space.", "Our own script averages the atoms' charges, and gives any maximum of the density on a bond between two like atoms of a non-metal or metalloid to those atoms.", "Electrons between the atoms, as in an electride, count as an atom's unless the density has a maximum there.", "The values leave out spin–orbit coupling.", "The remaining notes are on the crystal's structure and ground state.", "r²SCAN can give a metal moments that are too large, or that the real one lacks, and can choose the wrong order."], "structure": {"cell": {"a": 3.853, "c": 7.628}, "sites": [["Ti", "2a", 0, 0, 0], ["Co", "2b", 0, 0, 0.5], ["Pt", "4d", 0, 0.5, 0.25]], "relaxed_in": "r²SCAN", "starting_structure": "a calculated one from the Alexandria database"}, "values": {"mean_charges_e": {"Ti": 1.61, "Co": 0.28, "Pt": -0.94}, "mean_basin_volumes_Å3": {"Ti": 8.8, "Co": 11.2, "Pt": 18.3}}, "ground_state": {"method": "r²SCAN", "program": "our DFT code", "energy_above_hull_meV_per_atom": 0, "magnetic_order": "ferromagnetic"}, "run_times": {"this_property": ["Our DFT code, r²SCAN single point with Bader charges (4 atoms, 3,456 k-points, spin-polarised): 85 s on 4 vCPUs (AMD EPYC)."]}}